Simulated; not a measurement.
{"formula": "HfTiO4", "space_group": "I4_1md", "property": "piezoelectric response", "method": {"name": "r²SCAN, from the Berry phases and stresses of strained cells, the Born charges and the vibrations at Γ, at 0 K", "program": "dft", "known_error": "In our tests of r²SCAN on three crystals like wurtzite, d₃₃ was 2 to 20% from the measured one, and a soft crystal's coefficients, or those whose electrons' and atoms' parts largely cancel, can be much further off."}, "notes": ["The coefficients are the independent ones of one domain, in Voigt's notation, with x along a and y in the plane of a and b. e is for a held strain, and d for a free crystal. Both change sign in the inverted crystal.", "The values leave out spin–orbit coupling.", "The remaining notes are on the crystal's structure and ground state.", "The gap in r²SCAN is typically 20 to 30% too narrow, by our tests."], "caution": "Some of these results are doubtful; see the notes after them.", "structure": {"cell": {"a": 6.678, "c": 6.177}, "sites": [["Hf", "4a", 0, 0, 0], ["Ti", "4a", 0, 0, 0.4995], ["O", "8b", 0, 0.1923, 0.2641], ["O", "8b", 0, 0.1966, 0.7374]], "relaxed_in": "r²SCAN", "starting_structure": "a calculated one from the Alexandria database"}, "values": {"largest_longitudinal_e_C_per_m2": null, "largest_longitudinal_d_pC_per_N": null, "largest_shear_d_pC_per_N": null, "size_of_hydrostatic_d_pC_per_N": null, "largest_longitudinal_g_mV_m_per_N": null, "largest_thickness_coupling_k2_percent": null, "largest_shear_thickness_coupling_k2_percent": null, "largest_clamped_film_e31f_C_per_m2": null, "largest_harvesting_figure_GPa": null, "e_C_per_m2": null, "d_pC_per_N": null}, "ground_state": {"method": "r²SCAN", "program": "dft", "energy_above_hull_meV_per_atom": 50, "magnetic_order": "none"}, "notes_on_the_results": {"notes": ["The numbers that follow are only as calculated, and are too unsure to count as results. A small error in the forces would change the coefficients e by more than a quarter, mostly through the vibration at 55 cm⁻¹. That vibration's kinetic energy is 56% Ti, 23% Hf and 20% O.", "Piezoelectric stress coefficients, with x along a and y in the plane of a and b: e₁₅ = −1.71, e₃₁ = 0.65 and e₃₃ = −0.42 C/m². Strain coefficients, for a free crystal, as calculated but too unsure to count: d₁₅ = −15.1, d₃₁ = 2.0 and d₃₃ = −2.1 pC/N.", "Elastic constants, with the atoms free and no field: C₁₁ = 455, C₁₂ = 20.9, C₁₃ = 154, C₃₃ = 506, C₄₄ = 113 and C₆₆ = 40.2 GPa.", "The longitudinal e is largest in size along any direction 51° from c, at −1.16 C/m². Of that, +0.01 comes from the electrons with the atoms held, and −1.17 from the atoms' shifts, to which the vibration at 55 cm⁻¹ (56% Ti, 23% Hf and 20% O, by kinetic energy) gives −1.94.", "A plate's most nearly longitudinal thickness vibration has a coupling k² of up to 0.2%, with the plate's normal along (x, y, z) = (0.56, 0.56, 0.61). Along it, the stiffness against stretching is 358 GPa. A shear thickness vibration's k² is too unsure to count as a result, since a small error in the forces would change it by more than a quarter.", "A clamped film's transverse coefficient e₃₁,f is too unsure to count as a result, since a small error in the forces would change it by more than a quarter.", "The strain coefficients d are too unsure to count one by one, since together they would change by more than a quarter with C₁₁, C₂₂, … C₆₆ each 1 GPa stiffer and the vibrations stiffer by their likely error. Most of that change comes from the vibrations, the lowest of which is at 55 cm⁻¹. So stiffened, the largest longitudinal d would be 3.1 pC/N and the largest shear coefficient would be 8.8 pC/N. A plate's largest voltage coefficient g is less sensitive, and is 3.6 mV m/N in size, with the field along c. The hydrostatic coefficient, which is the polarisation that an equal pressure on all sides gives, is less sensitive, and is 2.0 pC/N in size. For a field along the polar axis, in whichever sense gives the larger result, the least of the three principal strain coefficients is −2.0 pC/N.", "Those oversensitive figures came out as follows: the shear k² 0.7%, e₃₁,f 1.98 C/m², e₃₁,f²/ε 1.5 GPa, the largest longitudinal d 5.5 pC/N and the largest shear coefficient 15.1 pC/N.", "The remaining notes are on the crystal's structure and ground state.", "Another structure of this formula, one from the Materials Project in space group P1, lies 21 meV per atom below the crystal."]}, "run_times": {"this_property": ["r²SCAN DFPT Γ-point phonons, permittivity and Born charges with their ground state (12 atoms, 5×5×5 k-mesh, further k-points of its own for the field's response): 26 s on 16 vCPUs (AMD EPYC).", "r²SCAN DFPT Γ-point phonons with their ground state (12 atoms, 8×8×8 k-mesh): 61 s on 16 vCPUs (AMD EPYC).", "r²SCAN single point with Berry-phase polarisation, 5 runs (12 atoms, 5×5×5 k-mesh): 12 to 19 s each on 4 vCPUs (AMD EPYC), summing to 79 s.", "Together these used 28 vCPU-minutes."]}}